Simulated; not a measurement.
{"formula": "CsNa3Li12Ge4O16", "space_group": "I4/m", "property": "spin–orbit splittings at the band edges", "method": {"name": "r²SCAN with spin–orbit coupling", "program": "dft", "known_error": "In our tests on 11 semiconductors with no atom heavier than tellurium, r²SCAN's split-off energies were typically 5% under the measured ones (in Carrier and Wei, arXiv:cond-mat/0403409), while its gaps are usually too narrow, and its spin splittings have had only one test against measurement (Sakano et al., arXiv:1205.3005)."}, "notes": ["The bands, and so the gap, were made self-consistent with spin–orbit coupling, with no atom moved.", "The crystal has an inversion, which with time reversal keeps every level twofold, so no band's spins are split.", "Coordinates of k are in the reciprocal axes of the conventional cell.", "The remaining notes are on the crystal's structure and ground state.", "The gap in r²SCAN is typically 20 to 30% too narrow, by our tests."], "values": {"r²SCAN_gap_without_the_coupling_eV": 4.72, "r²SCAN_gap_with_the_coupling_eV": 4.72, "valence_top_at": "near k = (0, 0, 0.33)", "conduction_bottom_at": "Γ", "valence_spin_splitting_meV": 0, "valence_spin_splitting_coefficient_α_eV_Å": 0, "conduction_spin_splitting_meV": 0, "conduction_spin_splitting_coefficient_α_eV_Å": 0}, "structure": {"cell": {"a": 11.141, "c": 6.472}, "sites": [["Cs", "2a", 0, 0, 0], ["Na", "2b", 0, 0, 0.5], ["Na", "4d", 0, 0.5, 0.25], ["Li", "8h", 0.0787, 0.284, 0], ["Li", "16i", 0.1013, 0.7662, 0.2547], ["Ge", "8h", 0.2184, 0.5812, 0], ["O", "8h", 0.096, 0.6798, 0], ["O", "8h", 0.1617, 0.4321, 0], ["O", "16i", 0.0894, 0.1938, 0.2748]], "relaxed_in": "r²SCAN", "starting_structure": "a calculated one from the Materials Project"}, "ground_state": {"method": "r²SCAN", "program": "dft", "energy_above_hull_meV_per_atom": 1, "magnetic_order": "none"}, "notes_on_the_results": {"notes": ["Without the coupling, neither edge is a threefold level that lies clear of the other bands, so no split-off energy is given."]}, "run_times": {"this_property": ["r²SCAN+SOC single point with band energies (36 atoms, 24 k-points, with a search for the band edges over many further k-points): 30 s on 16 vCPUs (AMD EPYC)."]}}